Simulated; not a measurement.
{"formula": "FeSi", "space_group": "P2_13", "property": "sound speeds, the Debye temperature, and rough estimates of the thermal conductivity", "method": {"name": "Christoffel's equation for sound, starting from the crystal as relaxed in r²SCAN", "program": "VASP 6.6.1", "run_in": "r²SCAN", "by_quantity": ["Debye temperature, longitudinal speed of sound, transverse speed of sound: r²SCAN, from the elastic constants"], "in_general": "The elastic constants, from strained cells in the ground state's own method, give the speeds and the Debye temperature. Cahill's model gives the conductivity of a glass, and Slack's formula a rough one for the crystal, with no scattering calculated and the anharmonicity guessed from Poisson's ratio. In our test on 51 measured crystals, with r²SCAN's elastic constants, Slack's was typically off by a factor of 2.6, either way. The ground state's own program gives the stresses. Our own scripts fit the elastic constants to them, and apply the published formulas."}, "values": {"longitudinal_sound_speed_of_a_polycrystal_in_km/s": 7.73, "shear_sound_speed_of_a_polycrystal_in_km/s": 4.61, "Debye_mean_of_the_sound_speeds_in_km/s": 5.1, "highest_sound_speed_in_any_direction_in_km/s": 7.79, "lowest_sound_speed_in_any_direction_in_km/s": 4.5, "acoustic_impedance_of_a_polycrystal_in_MRayl": 49.2, "Debye_temperature_from_the_elastic_constants_in_K": 684, "least_lattice_thermal_conductivity_at_300_K_by_Cahill's_model_in_W/(m_K)": 1.44, "lattice_thermal_conductivity_at_300_K_by_Slack's_formula_in_W/(m_K)": null}, "structure": {"cell": {"a": 4.442}, "sites": [["Fe", "4a", 0.1109, 0.1109, 0.1109], ["Si", "4a", 0.4052, 0.4052, 0.4052]], "relaxed_in": "r²SCAN", "starting_structure": "a calculated one from the Materials Project"}, "notes_on_the_results": {"notes": ["Sound, from the elastic constants by VASP's r²SCAN: in a polycrystal 7.73 km/s lengthwise and 4.61 in shear, from a bulk modulus of 200 GPa, a shear modulus of 135 GPa and a density of 6.36 g/cm³. Its acoustic impedance is 49.2 MRayl.", "The three waves' speeds in km/s are 7.64, 4.68 and 4.68 along a. Over all directions they range from 4.50 to 7.79.", "Debye temperature: 684 K, from a mean speed of 5.10 km/s, which is over the single crystal's directions and weights the slowest waves most.", "Cahill's model gives 1.44 W/(m K) at 300 K for the conductivity that its lattice would have as a glass, which is roughly the least that it could have.", "In r²SCAN it is a metal, whose electrons carry and scatter heat, so Slack's estimate is left out."]}, "run_times": {"this_calculation": ["The learned potential PET-OMat, finite-difference Hessian to precondition DFT's relaxation, 9 runs (16 atoms): 13 to 15 s each on 4 vCPUs (AMD EPYC), summing to 2.1 min.", "VASP, r²SCAN relaxation in a fixed cell for the elastic constants, 9 runs (16 atoms, 936 k-points, spin-polarised): from 53 min (2 steps) to 5.1 h (4 steps) on 32 vCPUs, summing to 27 h.", "Together these used 865 vCPU-hours."]}}